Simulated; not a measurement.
{"formula": "IrGe4", "space_group": "P3_121", "property": "orbital make-up of the electronic states", "method": {"name": "r²SCAN, with Löwdin's projections of the states", "program": "our DFT code", "known_error": "In our tests on 61 crystals, our DFT code and VASP agreed within 0.05 eV on a centre and 1 point on a share nine times in ten, but another choice of orbitals often changes a share by 10 to 60% of itself, and typically moves a centre by 0.1 eV, or by 0.3 for an early metal's d and 0.7 for a metal's p."}, "notes": ["Our DFT code projects the states on free atoms' orbitals, made orthogonal by Löwdin's method, and our own script averages over energy, so counts and shares are approximate.", "A shell's centre is the mean energy of the middle 80% of its filled states, over all its element's atoms, and its marks are the means around their 10% and 90% points. Its count includes its share of the bonds, so a formally empty shell has one too.", "Energies are from the Fermi level, and states are counted down to −12 eV, or −17 for Ge 4s and Ge 4p. A shell may have gaps between its marks, so its centre is a mean and needn't be a level. Weight in a distant band can pull a mark far out, and the centre too.", "Densities of states are of both spins, and are converged to about 5%, except beside narrow peaks and in dips. Those at the Fermi level are averaged over about 0.1 eV, so beside a steep edge they take in its tail.", "The rest of the states lies in shells that aren't named, such as most elements' outer s, or in no orbital, as between the atoms. Most metals' empty p shells aren't projected on, so their neighbours' counts and shares take in part of that weight.", "These states are calculated without spin–orbit coupling, which would split Ir 5d."], "values": {"filled_shells": {"Ir 5d": {"electrons_per_atom": 8.0, "centre_eV": -3.55, "lower_mark_eV": -6.4, "upper_mark_eV": -1.6}, "Ge 4s": {"electrons_per_atom": 1.5, "centre_eV": -8.37, "lower_mark_eV": -12.0, "upper_mark_eV": -2.7}, "Ge 4p": {"electrons_per_atom": 2.5, "centre_eV": -4.03, "lower_mark_eV": -9.8, "upper_mark_eV": -0.9}}, "states_at_the_fermi_level_per_eV_per_atom": 0.23, "mean_states_per_eV_per_atom_in_ranges_from_the_fermi_level": {"−1.5 to 0 eV": 0.4, "−0.3 to 0 eV": 0.23, "0 to 0.3 eV": 0.18, "0 to 1.5 eV": 0.21}, "shares_at_the_fermi_level_percent": {"Ge 4p": 66, "Ge 4s": 16, "Ir 5d": 13, "the rest": 4}, "states_at_the_fermi_level_per_eV_per_atom_of_its_element": {"Ir 5d": 0.15, "Ge 4s": 0.047, "Ge 4p": 0.19}}, "structure": {"cell": {"a": 6.233, "c": 7.804}, "sites": [["Ir", "3a", 0.3172, 0, "1/3"], ["Ge", "3b", 0.0742, 0, "5/6"], ["Ge", "3b", 0.6156, 0, "5/6"], ["Ge", "6c", 0.2194, 0.4812, 0.9501]], "relaxed_in": "r²SCAN", "starting_structure": "a calculated one from the Materials Project"}, "ground_state": {"method": "r²SCAN", "program": "our DFT code", "energy_above_hull_meV_per_atom": 38, "magnetic_order": "none"}, "notes_on_the_results": {"notes": ["Within 1.5 eV of the Fermi level the density of states, per eV and atom and averaged over about 0.1 eV, is highest (0.60) at −1.45 eV. Within 1.5 eV of the Fermi level it is lowest (0.050) at +0.45 eV."]}, "run_times": {"this_property": ["Our DFT code, r²SCAN single point with density of states (15 atoms, 245 k-points, 1,296-point k-mesh for the density of states): 42 s on 16 vCPUs (AMD EPYC)."]}}